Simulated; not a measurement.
{"formula": "Ca3SbTe", "space_group": "Cmce", "property": "spin–orbit splittings at the band edges", "method": {"name": "r²SCAN with spin–orbit coupling", "program": "dft", "known_error": "In our tests on 11 semiconductors with no atom heavier than tellurium, r²SCAN's split-off energies were typically 5% under the measured ones (in Carrier and Wei, arXiv:cond-mat/0403409), while its gaps are usually too narrow, and its spin splittings have had only one test against measurement (Sakano et al., arXiv:1205.3005)."}, "notes": ["The bands, and so the gap, were made self-consistent with spin–orbit coupling, with no atom moved.", "The crystal has an inversion, which with time reversal keeps every level twofold, so no band's spins are split.", "Coordinates of k are in the reciprocal axes of the conventional cell.", "The remaining notes are on the crystal's structure and ground state.", "Without spin–orbit coupling, a narrow gap in r²SCAN+rVV10 of a compound of Sb, Te, Hg or Tl can be too wide as well as too narrow."], "structure": {"cell": {"a": 13.09, "b": 11.334, "c": 8.534}, "sites": [["Ca", "8f", 0, 0.0774, 0.2184], ["Ca", "16g", 0.1533, 0.1491, 0.5855], ["Sb", "8e", 0.25, 0.1001, 0.25], ["Te", "8f", 0, 0.1813, 0.8831]], "relaxed_in": "r²SCAN+rVV10", "starting_structure": "a calculated one from the Alexandria database"}, "values": {"r²SCAN_gap_without_the_coupling_eV": 0.34, "r²SCAN_gap_with_the_coupling_eV": 0.33, "valence_top_at": "Γ", "conduction_bottom_at": "near k = (1, 0, 0.48)", "valence_spin_splitting_meV": 0, "valence_spin_splitting_coefficient_α_eV_Å": 0, "conduction_spin_splitting_meV": 0, "conduction_spin_splitting_coefficient_α_eV_Å": 0}, "ground_state": {"method": "r²SCAN+rVV10", "program": "dft", "energy_above_hull_meV_per_atom": 89, "magnetic_order": "none"}, "notes_on_the_results": {"notes": ["Without the coupling, neither edge is a threefold level that lies clear of the other bands, so no split-off energy is given."]}, "run_times": {"this_property": ["r²SCAN single point (20 atoms, 3×3×3 k-mesh): 20 s on 4 vCPUs (AMD EPYC).", "r²SCAN single point (20 atoms, 72 k-points): 12 s on 16 vCPUs (AMD EPYC).", "r²SCAN single point with band energies (20 atoms, 36 k-points, bands at 54 k-points): 27 s on 16 vCPUs (AMD EPYC).", "r²SCAN single point with band energies (20 atoms, 36 k-points, bands at 8 k-points): 33 s on 4 vCPUs (AMD EPYC).", "r²SCAN+SOC single point with band energies (20 atoms, 24 k-points, with a search for the band edges over many further k-points): 43 s on 16 vCPUs (AMD EPYC).", "Together these used 25 vCPU-minutes."]}}